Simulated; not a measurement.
{"formula": "Sr2PbNiO5", "space_group": "Cmc2_1", "property": "effective masses", "method": {"name": "r²SCAN+U without spin–orbit coupling or phonons, as the bare bands' conductivity masses, averaged over each edge's carriers at 300 K", "program": "The DFT code and BoltzTraP2 26.3.1"}, "notes": ["A carrier's mass is the harmonic mean over directions.", "The distance to the next band is the least at one k-point, among the states within 0.1 eV of the edge.", "Spin–orbit coupling on its heavy atoms can change the masses markedly.", "The moments are held in their order, which a real crystal may have lost at 300 K. Another order, even of nearly the same energy, can halve or double a heavy mass.", "These masses can depend strongly on the U, and with the same U two codes differed by a quarter in one of our tests. Real carriers in such a crystal may hop as small polarons, which are left out.", "The remaining notes are on the crystal's structure and ground state.", "In our tests on oxides of divalent Mn or Ni, the gap in r²SCAN with a U was mostly too narrow, by up to 1.8 eV.", "r²SCAN+U can choose the wrong magnetic order, or give one to a crystal that really has none."], "caution": "Some of these results are doubtful; see the notes after them.", "structure": {"cell": {"a": 3.39, "b": 13.767, "c": 11.051}, "sites": [["Sr", "4a", 0, 0.0894, 0], ["Sr", "4a", 0, 0.138, 0.3651], ["Pb", "4a", 0, 0.2134, 0.649], ["Ni", "4a", 0, 0.465, 0.2307], ["O", "4a", 0, 0.058, 0.6324], ["O", "4a", 0, 0.2737, 0.0137], ["O", "4a", 0, 0.3164, 0.277], ["O", "4a", 0, 0.3674, 0.679], ["O", "4a", 0, 0.4917, 0.8938]], "relaxed_in": "r²SCAN+U (U = 2.4 eV on Ni)", "starting_structure": "a calculated one from the Alexandria database"}, "values": {"electron_mass_mₑ": 0.42, "electron_masses_by_direction_mₑ": {"along b": 0.38, "along a": 0.42, "along c": 0.46}, "electron_density_of_states_mass_mₑ": 0.41, "effective_density_of_conduction_states_at_300_K_per_cm3": 6.5e+18, "distance_to_the_next_conduction_band_of_its_spin_eV": 0.74, "hole_mass_mₑ": 3.7, "hole_masses_by_direction_mₑ": {"along c": 1.8, "along a": 4.3, "along b": 31}, "hole_density_of_states_mass_mₑ": 5.5, "effective_density_of_valence_states_at_300_K_per_cm3": 3.2e+20, "distance_to_the_next_valence_band_of_its_spin_eV": 0.05}, "ground_state": {"method": "r²SCAN+U", "program": "dft", "energy_above_hull_meV_per_atom": 98, "magnetic_order": "antiferromagnetic"}, "notes_on_the_results": {"notes": ["The gap of these bands, 0.84 eV, is well under HSE06's, 1.58, but HSE06 can overstate the gaps of such compounds, so either may be the nearer.", "The magnetic cell is twice as large as the crystal's primitive cell. That folds the bands, so the next band can be the same one, brought from another wavevector."], "on_the_method": {"known_error": "We have no test on magnets or on bands as narrow as its holes', whose masses depend strongly on the functional and the U, and whose real carriers often hop as small polarons."}}, "run_times": {"this_property": ["r²SCAN+U single point with band energies, 8 runs (36 atoms, 96 k-points, spin-polarised): from 3.4 min (bands at 39 k-points) to 13 min (bands at 255 k-points) on 16 vCPUs (Intel Xeon), summing to 64 min.", "BoltzTraP2, band interpolation and Boltzmann transport (36 atoms, 12 bands, 564 irreducible k-points): 14 s on 4 vCPUs (AMD EPYC).", "Together these used 17 vCPU-hours."]}}